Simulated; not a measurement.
{"formula": "BaAgScTe3", "space_group": "Cmcm", "property": "electric field gradients and quadrupole couplings", "method": {"name": "r²SCAN+rVV10", "program": "dft", "known_error": "In our tests on 74 crystals, 83 quadrupole couplings of various elements lay typically 10% from the measured ones, and within 25% four times in five, though small ones can be far off."}, "notes": ["The gradients are for atoms at rest. Vzz is the tensor's principal value of largest size. A coupling is the size of eQVzz/h, for the isotope's tabulated quadrupole moment Q (Stone, IAEA, INDC(NDS)-0833, 2021). A site's number counts its element's sites in the structure's order.", "Spin–orbit coupling is left out, which can move the gradients at and beside Te. In our tests it moved some heavy elements' by next to nothing, and Bi's in Bi₂Se₃ by over half.", "The remaining notes are on the crystal's structure and ground state.", "r²SCAN+rVV10 puts Cu's and Ag's filled d levels too high, so such a compound's gap is typically 0.6 to 1.1 eV too narrow, and can close.", "With spin–orbit coupling a gap in r²SCAN+rVV10 is usually too narrow, so it needn't be nearer the real one than the gap without."], "caution": "Some of these results are doubtful; see the notes after them.", "values": {"sites": {"Ag": {"Vzz_1e21_V_per_m2": 1.28, "asymmetry": 0.84}, "Ba": {"Vzz_1e21_V_per_m2": -0.8, "asymmetry": 0.21, "isotope": "137Ba", "quadrupole_coupling_size_MHz": 4.59, "highest_NQR_line_MHz": 2.31}, "Sc": {"Vzz_1e21_V_per_m2": 1.11, "asymmetry": 0.49, "Vzz_axis": "at 44° to its shortest bond (to Te)", "isotope": "45Sc", "quadrupole_coupling_size_MHz": 5.9, "highest_NQR_line_MHz": 1.23}, "Te1": {"Vzz_1e21_V_per_m2": -3.5, "asymmetry": 0.64}, "Te2": {"Vzz_1e21_V_per_m2": 9.56, "asymmetry": 0.74}}}, "structure": {"cell": {"a": 4.415, "b": 14.772, "c": 11.149}, "sites": [["Ag", "4c", 0, 0.4648, 0.25], ["Ba", "4c", 0, 0.7575, 0.25], ["Sc", "4a", 0, 0, 0], ["Te", "4c", 0, 0.0768, 0.25], ["Te", "8f", 0, 0.3653, 0.0419]], "relaxed_in": "r²SCAN+rVV10", "starting_structure": "a calculated one, made by putting other elements into a structure from the Materials Project or the Crystallography Open Database and relaxing it with the learned potential PET-OMat"}, "ground_state": {"method": "r²SCAN+rVV10", "program": "dft", "energy_above_hull_meV_per_atom": 21, "magnetic_order": "none"}, "notes_on_the_results": {"notes": ["Where the asymmetry is near 1, Vzz's sign and axis say little.", "The remaining notes are on the crystal's structure and ground state.", "The crystal lies 21 meV per atom above another structure of this formula, one from OQMD in space group Pnma."]}, "run_times": {"this_property": ["r²SCAN+rVV10 single point with electric field gradients (12 atoms, 120 k-points): 30 s on 4 vCPUs (AMD EPYC)."]}}